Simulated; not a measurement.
{"formula": "K7O2ICl2", "space_group": "I4/mmm", "property": "spin–orbit splittings at the band edges", "method": {"name": "r²SCAN with spin–orbit coupling", "program": "dft", "known_error": "In our tests on 11 semiconductors with no atom heavier than tellurium, r²SCAN's split-off energies were typically 5% under the measured ones (in Carrier and Wei, arXiv:cond-mat/0403409), while its gaps are usually too narrow, and its spin splittings have had only one test against measurement (Sakano et al., arXiv:1205.3005)."}, "notes": ["The bands, and so the gap, were made self-consistent with spin–orbit coupling, with no atom moved.", "The crystal has an inversion, which with time reversal keeps every level twofold, so no band's spins are split.", "The remaining notes are on the crystal's structure and ground state.", "The gap in r²SCAN+rVV10 is typically 20 to 30% too narrow, by our tests."], "values": {"r²SCAN_gap_without_the_coupling_eV": 1.32, "r²SCAN_gap_with_the_coupling_eV": 1.31, "valence_top_at": "Γ", "conduction_bottom_at": "Γ", "valence_spin_splitting_meV": 0, "valence_spin_splitting_coefficient_α_eV_Å": 0, "conduction_spin_splitting_meV": 0, "conduction_spin_splitting_coefficient_α_eV_Å": 0}, "structure": {"cell": {"a": 5.145, "c": 26.164}, "sites": [["K", "2a", 0, 0, 0], ["K", "4e", 0, 0, 0.1968], ["K", "8g", 0, 0.5, 0.1017], ["O", "4e", 0, 0, 0.1015], ["I", "2b", 0, 0, 0.5], ["Cl", "4e", 0, 0, 0.3159]], "relaxed_in": "r²SCAN+rVV10", "starting_structure": "a calculated one from the Alexandria database"}, "ground_state": {"method": "r²SCAN+rVV10", "program": "dft", "energy_above_hull_meV_per_atom": 23, "magnetic_order": "none"}, "notes_on_the_results": {"notes": ["Without the coupling, neither edge is a threefold level that lies clear of the other bands, so no split-off energy is given."]}, "run_times": {"this_property": ["r²SCAN single point, 2 runs (12 atoms): 10 s (25 k-points) and 13 s (100 k-points) on 4 vCPUs (Intel Xeon).", "r²SCAN single point with band energies, 2 runs (12 atoms, 25 k-points): 8 s (bands at 3 k-points) and 19 s (bands at 31 k-points) on 4 vCPUs (Intel Xeon).", "r²SCAN+SOC single point with band energies (12 atoms, 25 k-points, with a search for the band edges over many further k-points): 6 s on 16 vCPUs (AMD EPYC).", "Together these used 4.9 vCPU-minutes."]}}